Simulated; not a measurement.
{"formula": "BaSr3Pu2N6", "space_group": "C2/m", "property": "Bader charges", "method": {"name": "r²SCAN, with Bader's analysis of the density", "program": "our DFT code", "known_error": "In our tests on over 100 crystals, our DFT code's and VASP's mean charges of an element differed by 0.01 e in the median, and by about 0.3 e at most, in perchlorates, where our DFT code's match a calculation with all the electrons."}, "notes": ["Sites are numbered by element in the order of the structure's list, and are given only where an element's atoms differ by 0.05 e or more.", "A Bader charge is not an oxidation state: in a salt it's usually smaller, and in an alloy it also counts how the atoms share the space.", "Our own script averages the atoms' charges, and gives any maximum of the density on a bond between two like atoms of a non-metal or metalloid to those atoms.", "The values leave out spin–orbit coupling.", "The remaining notes are on the crystal's structure and ground state.", "A partly filled 5f shell has several states in r²SCAN, and a calculation can end in one that is up to 0.1 eV per atom above the lowest, with another gap and another ranking of the magnetic orders.", "r²SCAN puts the filled 5f levels of plutonium too high and the empty ones too low, so the real gap may be much wider than r²SCAN's.", "With spin–orbit coupling a gap in r²SCAN is usually too narrow, so it needn't be nearer the real one than the gap without.", "r²SCAN can choose the wrong magnetic order, or give one to a crystal that really has none."], "caution": "The crystal's structure or ground state is in some doubt; see the notes after the results.", "structure": {"cell": {"a": 15.577, "b": 3.743, "c": 7.491, "beta": 102.42}, "sites": [["Ba", "2a", 0, 0, 0], ["Sr", "2c", 0, 0, 0.5], ["Sr", "4i", 0.3309, 0, 0.157], ["Pu", "4i", 0.3262, 0, 0.6667], ["N", "4i", 0.1738, 0, 0.1335], ["N", "4i", 0.1909, 0, 0.6013], ["N", "4i", 0.458, 0, 0.71]], "relaxed_in": "r²SCAN", "starting_structure": "a calculated one from the Alexandria database"}, "values": {"mean_charges_e": {"Ba": 1.33, "Sr": 1.43, "Pu": 2.03, "N": -1.62}, "charges_of_unlike_sites_e": {"Sr1": 1.48, "Sr2": 1.41, "N1": -1.74, "N2": -1.54, "N3": -1.56}, "mean_basin_volumes_Å3": {"Ba": 24.0, "Sr": 18.2, "Pu": 17.2, "N": 16.7}}, "ground_state": {"method": "r²SCAN", "program": "our DFT code", "energy_above_hull_meV_per_atom": 46, "magnetic_order": "antiferromagnetic"}, "notes_on_the_results": {"notes": ["The remaining notes are on the crystal's structure and ground state.", "The ground state's moments on plutonium are the spins alone, without the orbital moments that spin–orbit coupling brings. The real moments on plutonium, and their order, may be quite different, or they may vanish."]}, "run_times": {"this_property": ["Our DFT code, r²SCAN single point with Bader charges (24 atoms, 100 k-points, spin-polarised): 52 s on 16 vCPUs (Intel Xeon)."]}}